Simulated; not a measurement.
{"formula": "CeAu4Si2", "space_group": "Cmmm", "property": "surface energy and work function", "of": {"face": "(0 0 1)", "terminations": ["CeAu2, with Au2Si2 at 2.20 Å beneath it as cut", "Au2Si2, with CeAu2 at 2.20 Å beneath it as cut"]}, "method": {"name": "r²SCAN on a slab", "program": "dft", "known_error": "In our r²SCAN tests on four faces of Fe and Ni, work functions were 0.25 to 1.0 eV too low, and Fe's mean surface energy matched measurement; other magnets' are untested."}, "notes": ["The slab was started in the crystal's magnetic order, and no other was tried at the face.", "Its f electrons can settle in other orbitals than the crystal's, which isn't checked directly. In our tests that moved a metal's surface energy by about 0.1 J/m², and made an oxide's far too high.", "The surface stress is rough: in our test on one face of a metal, it went from 0.8 to 1.9 N/m with the mesh and the thickness.", "The moments are sizes, for each element's outermost atoms, however deep those lie. Each is within a sphere whose radius is about 0.4 of its atom's shortest bond, so a change in that bond at the face changes the value by that alone.", "The cut breaks 20.0 Au–Au (3.02 to 3.10 Å), 13.4 Ce–Si (3.32 Å), 6.7 Au–Si (2.50 Å) and 6.7 Ce–Au (3.24 Å) bonds per nm², for the two new faces together.", "The slab's two sides differ, so its energy and stress are their means, and any pair of numbers is in the order of the terminations.", "The slab is bare and stoichiometric. A learned potential (PET-OMat) chose its cut and starting positions, from which r²SCAN relaxed it, with its middle held. A reconstruction may have been missed, and no other thickness was tried.", "The values leave out spin–orbit coupling.", "The remaining notes are on the crystal's structure and ground state.", "r²SCAN leaves the 4f electron of trivalent Ce at the Fermi level, which can make an insulator a metal. A partly filled 4f shell has several states in r²SCAN, and a calculation can end in one that is up to 0.1 eV per atom above the lowest.", "r²SCAN can give a metal moments that are too large, or that the real one lacks, and can choose the wrong order."], "caution": "Some of these results are doubtful; see the notes after them.", "structure": {"cell": {"a": 4.385, "b": 13.661, "c": 4.396}, "sites": [["Ce", "2a", 0, 0, 0], ["Au", "4i", 0, 0.3253, 0], ["Au", "4j", 0, 0.1742, 0.5], ["Si", "4j", 0, 0.413, 0.5]], "relaxed_in": "r²SCAN", "starting_structure": "a calculated one from the Materials Project", "slab": {"atoms": 21, "thickness_A": 13.2, "surface_cell": {"a": 4.38, "b": 7.17, "gamma": 72.2}}}, "values": {"mean_surface_energy_J_per_m2": 1.17, "work_function_eV": [3.78, 5.02], "mean_tensile_surface_stress_averaged_over_directions_N_per_m": 2.2, "outer_atoms_move_out_from_slab_middle_A": [{"Ce": -0.1, "Au": 0.03}, {"Au": 0.01, "Si": 0.02}], "moment_within_spheres_of_topmost_atoms_μB": [{"Ce": 1.12}, {"Ce": 0.99}], "their_moment_within_spheres_in_the_crystal_μB": [{"Ce": 0.98}, {"Ce": 0.98}]}, "ground_state": {"method": "r²SCAN", "program": "dft", "energy_above_hull_meV_per_atom": 0, "magnetic_order": "ferromagnetic", "kind_of_order_is_decided_in_this_method": false}, "notes_on_the_results": {"notes": ["Those differ slightly, which adds to the error of any difference between the runs, and can by itself fail a check.", "Another cut of this face gives 1.27 J/m².", "The remaining notes are on the crystal's structure and ground state.", "The magnetic order is undecided, since the lowest states are too close to rank with confidence."]}, "run_times": {"this_property": ["The learned potential PET-OMat, first guess at the structure, which DFT may not use (7 atoms): 9 s on 4 vCPUs (AMD EPYC).", "The learned potential PET-OMat, screening and relaxations of candidate slabs, 3 runs (at most 96 atoms): from 55 s (1 face) to 5.2 min (13 faces) on 16 vCPUs (AMD EPYC), summing to 7.1 min.", "r²SCAN relaxation in a fixed cell, 2 runs (81 k-points, spin-polarised, cell with vacuum): 2.5 min (14 atoms, 5 steps) and 15 min (21 atoms, 6 steps) on 16 vCPUs (AMD EPYC).", "r²SCAN relaxation in a fixed cell, 3 runs (spin-polarised, cell with vacuum): from 45 min (21 atoms, 54 k-points, 6 steps) to 3.7 h (42 atoms, 30 k-points, 13 steps) on 32 vCPUs, summing to 6.0 h.", "r²SCAN single point, 3 runs (spin-polarised, cell with vacuum): from 1.7 min (14 atoms, 169 k-points) to 23 min (42 atoms, 52 k-points) on 16 vCPUs (AMD EPYC), summing to 44 min.", "r²SCAN single point, 2 runs (spin-polarised, cell with vacuum): 9.9 min (42 atoms, 56 k-points) and 18 min (21 atoms, 104 k-points) on 32 vCPUs (AMD EPYC).", "r²SCAN single point, 5 runs (spin-polarised): from 38 s (7 atoms, 1,690 k-points) to 84 s (14 atoms, 896 k-points) on 16 vCPUs (AMD EPYC), summing to 4.4 min.", "r²SCAN relaxation in a fixed cell, with its SCF unconverged, 3 runs (spin-polarised, cell with vacuum): from 15 min (42 atoms, 27 k-points) to 29 min (42 atoms, 30 k-points) on 16 vCPUs (AMD EPYC), summing to 71 min.", "r²SCAN single point, with its SCF unconverged (21 atoms, 104 k-points, spin-polarised, cell with vacuum): 20 min on 16 vCPUs (AMD EPYC).", "Together these used 250 vCPU-hours.", "These runs were for 5 cuts of its faces together."]}}